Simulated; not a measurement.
{"formula": "C9H14N2O2", "space_group": "P2_1", "property": "spin–orbit splittings at the band edges", "method": {"name": "r²SCAN with spin–orbit coupling", "program": "dft", "known_error": "In our tests on 11 semiconductors with no atom heavier than tellurium, r²SCAN's split-off energies were typically 5% under the measured ones (in Carrier and Wei, arXiv:cond-mat/0403409), while its gaps are usually too narrow, and its spin splittings have had only one test against measurement (Sakano et al., arXiv:1205.3005)."}, "notes": ["The bands, and so the gap, were made self-consistent with spin–orbit coupling, with no atom moved.", "Coordinates of k are in the reciprocal axes of the conventional cell.", "The remaining notes are on the crystal's structure and ground state.", "In a crystal of molecules, the gap in r²SCAN+rVV10 was typically 35 to 45% narrower than by G₀W₀ in our tests."], "structure": {"cell": {"a": 6.555, "b": 9.877, "c": 6.751, "beta": 92.85}, "sites": [["C", "2a", -0.0007, 0, 0.308], ["C", "2a", 0.0037, 0.2178, 0.1397], ["C", "2a", 0.1268, 0.7294, 0.6807], ["C", "2a", 0.1893, 0.5823, 0.6441], ["C", "2a", 0.1591, 0.3296, 0.114], ["C", "2a", 0.2678, 0.0473, 0.0773], ["C", "2a", 0.3031, 0.1314, 0.7316], ["C", "2a", 0.3658, 0.1538, 0.9514], ["C", "2a", 0.4055, 0.2312, 0.5965], ["H", "2a", 0.0367, 0.4023, 0.7607], ["H", "2a", 0.0333, 0.7687, 0.5552], ["H", "2a", 0.0952, 0.7141, 0.997], ["H", "2a", 0.0994, 0.9817, 0.4395], ["H", "2a", 0.1364, 0.1357, 0.7121], ["H", "2a", 0.2325, 0.5637, 0.4927], ["H", "2a", 0.256, 0.7973, 0.7086], ["H", "2a", 0.3179, 0.554, 0.745], ["H", "2a", 0.3476, 0.0277, 0.6961], ["H", "2a", 0.3484, 0.3339, 0.6145], ["H", "2a", 0.3789, 0.2027, 0.4412], ["H", "2a", 0.4365, 0.3611, 0.9954], ["H", "2a", 0.4299, 0.7343, 0.3702], ["H", "2a", 0.4689, 0.6376, 0.0315], ["O", "2a", 0.1307, 0.4463, 0.1703], ["O", "2a", 0.3375, 0.9308, 0.0925], ["N", "2a", 0.1047, 0.0868, 0.1707], ["N", "2a", 0.3264, 0.2902, 0.0221]], "relaxed_in": "r²SCAN+rVV10", "starting_structure": "a measured one from the Crystallography Open Database"}, "values": {"r²SCAN_gap_without_the_coupling_eV": 4.84, "r²SCAN_gap_with_the_coupling_eV": 4.84, "valence_top_at": "near k = (0.42, 0, 0.38)", "conduction_bottom_at": "near k = (0.28, 0.03, −0.22)", "valence_spin_splitting_meV": 2, "conduction_spin_splitting_meV": 1}, "ground_state": {"method": "r²SCAN+rVV10", "program": "dft", "energy_above_hull_meV_per_atom": 121, "magnetic_order": "none"}, "notes_on_the_results": {"notes": ["Without the coupling, neither edge is a threefold level that lies clear of the other bands, so no split-off energy is given.", "Spins at the valence edge: the band's two branches lie 1.9 meV apart. The edge lies 0.145 Å⁻¹ from the zone-boundary point k = (0.5, 0, −0.5), where time reversal makes them meet, and 3.2 meV higher than the band there. That is more than the splitting, so the edge has been moved by something else, and no linear coefficient describes it.", "Spins at the conduction edge: the band's two branches lie within 1 meV of each other. The edge is a valley away from the k-points at which time reversal makes them meet, so it has no linear coefficient.", "The remaining notes are on the crystal's structure and ground state.", "Its volume ends 9% smaller than in the measured structure from which it began. The calculation leaves out thermal and zero-point expansion."]}, "run_times": {"this_property": ["r²SCAN single point, 2 runs (54 atoms): 8 s (24 k-points) and 19 s (96 k-points) on 16 vCPUs.", "r²SCAN single point with band energies, 3 runs (54 atoms, 24 k-points): from 13 s (bands at 20 k-points) to 43 s (bands at 76 k-points) on 16 vCPUs (Intel Xeon), summing to 77 s.", "r²SCAN+SOC single point with band energies (54 atoms, 24 k-points, with a search for the band edges over many further k-points): 2.3 min on 16 vCPUs (Intel Xeon).", "Together these used 65 vCPU-minutes."]}}